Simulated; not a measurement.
{"formula": "La2Cu3Ga5", "space_group": "P-4m2", "property": "plasma frequency and Fermi velocity", "method": {"name": "r²SCAN", "program": "The DFT code and BoltzTraP2 26.3.1", "known_error": "In our tests on 28 metals, its plasma frequencies missed the measured ones by 13% in the median and were mostly too high, most of all in the magnets Fe and FeSn, at 1.7 and 2.6 times the measured."}, "notes": ["BoltzTraP2 interpolated the bands from 660 irreducible k-points. The sums over the Fermi surface are at 300 K, without spin–orbit coupling. The plasma frequency is Drude's, unscreened. All electrons are taken to have one mean free path λ, which isn't calculated. Correlations that make electrons heavier are left out."], "structure": {"cell": {"a": 4.336, "c": 10.038}, "sites": [["La", "2g", 0, 0.5, 0.2365], ["Cu", "1a", 0, 0, 0], ["Cu", "2g", 0, 0.5, 0.8882], ["Ga", "1b", 0.5, 0.5, 0], ["Ga", "1c", 0.5, 0.5, 0.5], ["Ga", "1d", 0, 0, 0.5], ["Ga", "2g", 0, 0.5, 0.6497]], "relaxed_in": "r²SCAN", "starting_structure": "a calculated one from the Alexandria database"}, "values": {"plasma_frequency_eV": 3.95, "rms_fermi_velocity_1e5_m_per_s": 5.54, "resistivity_times_mean_free_path_1e-16_ohm_m2": 18.7, "lowest_plasma_frequency_eV": 3.14, "highest_plasma_frequency_eV": 4.3, "resistivity_times_mean_free_path_along_best_axis_1e-16_ohm_m2": 16.0, "resistivity_times_mean_free_path_along_worst_axis_1e-16_ohm_m2": 28.2}, "ground_state": {"method": "r²SCAN", "program": "dft", "energy_above_hull_meV_per_atom": 74, "magnetic_order": "none"}, "notes_on_the_results": {"notes": ["The plasma frequency is 4.30 eV in the ab plane and 3.14 along c, with a root mean square of 3.95. On their own k-mesh, these sums have 0.37 states per eV and atom at the Fermi level.", "The resistivity times λ is 16.0 × 10⁻¹⁶ Ω m² in the ab plane and 28.2 along c, with a harmonic mean of 18.7.", "The remaining notes are on the crystal's structure and ground state.", "Another structure of this formula, one from Alexandria in space group Ibam, lies 74 meV per atom below the crystal."]}, "run_times": {"this_property": ["r²SCAN single point with band energies (10 atoms, 256 k-points, bands at 50 k-points): 34 s on 4 vCPUs (Intel Xeon).", "r²SCAN single point with band energies, 6 runs (10 atoms, 256 k-points): from 24 s (bands at 126 k-points) to 56 s (bands at 320 k-points) on 16 vCPUs (Intel Xeon), summing to 3.7 min.", "BoltzTraP2, band interpolation and Boltzmann transport, 4 runs (10 atoms): from 4 s (4 bands, 50 irreducible k-points) to 9 s (5 bands, 660 irreducible k-points) on 4 vCPUs (AMD EPYC), summing to 24 s.", "Together these used 63 vCPU-minutes."]}}